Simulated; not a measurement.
{"formula": "Y3Te4", "space_group": "I4/mmm", "property": "relaxed structure and formation energy", "method": {"name": "r²SCAN+rVV10", "program": "dft"}, "notes": ["A learned potential took the relaxation's first steps, and DFT finished it. No distortion of lower symmetry was looked for, except any that an order of spins or orbitals brings, so the crystal may be unstable against one.", "The values with spin–orbit coupling rest on a further run, with no atom moved. All the others leave it out.", "The hull is built from a list of measured and predicted phases of these elements, in the same method. Most of those were relaxed by a learned potential and then loosely by DFT, which in a few left the potential's cell as it was.", "In our tests the cohesive energies of 22 transition metals missed by 0.4 eV per atom on average, and a compound carries its elements' errors in proportion.", "The states at the Fermi level are averaged over about 0.1 eV.", "A label such as Y1 counts that element's sites, in the structure's order.", "The formation energy is relative to hcp Y (ferromagnetic in r²SCAN+rVV10, unlike the real metal; the moments lower that metal by about 40 meV per Y atom) and trigonal Te."], "values": {"formation_energy_eV_per_atom": -1.638, "energy_above_hull_meV_per_atom": 44, "cohesive_energy_eV_per_atom": 4.93, "band_gap_eV": 0.0, "states_at_fermi_level_per_eV_per_atom": 0.29, "unenhanced_sommerfeld_coefficient_mJ_per_K2_per_mol_of_atoms": 0.68, "density_g_per_cm3": 5.7, "volume_Å3_per_atom": 32.37, "magnetic_order": "none", "formation_energy_with_spin_orbit_eV_per_atom": -1.629, "band_gap_with_spin_orbit_eV": 0.0, "states_at_fermi_level_with_spin_orbit_per_eV_per_atom": 0.29, "dimensions_of_bonding": 3, "is_polar": false, "nearest_neighbours_Å": {"Y–Te": 3.02}, "neighbours": {"Y1": "6 Te (4 at 3.06 and 2 at 3.10 Å) [YTe₆ octahedron]", "Y2": "6 Te (2 at 3.02 and 4 at 3.06 Å) [YTe₆ octahedron]", "Te1": "4 Y (2 at 3.02 and 2 at 3.06 Å)", "Te2": "5 Y (4 at 3.06 and 1 at 3.10 Å)"}, "lowest_mixture_of_other_formulas": [{"formula": "Y5Te6", "space_group": "C2/m", "share_of_atoms": 0.524, "formation_energy_eV_per_atom": -1.663, "structure_is_from": "Alexandria"}, {"formula": "Y2Te3", "space_group": "Fddd", "share_of_atoms": 0.476, "formation_energy_eV_per_atom": -1.685, "structure_is_from": "the Materials Project"}], "energy_above_that_mixture_meV_per_atom": 36}, "structure": {"cell": {"a": 6.125, "c": 12.078}, "sites": [["Y", "2a", 0, 0, 0], ["Y", "4d", 0, 0.5, 0.25], ["Te", "4c", 0, 0.5, 0], ["Te", "4e", 0, 0, 0.2565]], "relaxed_in": "r²SCAN+rVV10", "before_relaxation": {"source": "a calculated one from the Alexandria database", "space_group": "I4/mmm", "cell": {"a": 6.163, "c": 12.145}, "sites": [["Y", "2a", 0, 0, 0], ["Y", "4d", 0, 0.5, 0.25], ["Te", "4c", 0, 0.5, 0], ["Te", "4e", 0, 0, 0.2566]]}}, "notes_on_the_results": {"notes": ["Through its 6 Te, Y1 shares edges with 8 Y, and corners with 4 Y (Y–Te–Y 180°). Through its 6 Te, Y2 shares edges with 8 Y, and corners with 6 Y (Y–Te–Y 177 to 180°).", "The crystal lies 44 meV per atom above another structure of this formula, one built by analogy with a form of Y₃Te₂Se₂, in space group C2/m. That structure has a formation energy of −1.682 eV per atom and 32.5 Å³ per atom, and is listed with 7 atoms in its primitive cell. On its own mesh of k-points, that structure's gap is zero in r²SCAN+rVV10.", "No lower state came from starting with parallel spins."], "on_the_method": {"known_error": "On compounds with a large volume per atom in our tests, it missed measured formation enthalpies by 0.06 eV per atom and volumes by 1.7% on average. Its competing phases and elements may have used any of our builds. Put on one zero, their energies agreed within 0.13 meV per atom in nine of ten, but about one magnetic run in fifty ended in another state."}}, "run_times": {"relaxation_and_ground_state": ["The learned potential PET-MAD, first guess at the structure, which DFT may not use (7 atoms): 12 s on 4 vCPUs (AMD EPYC).", "r²SCAN+rVV10 single point, 5 runs (7 atoms): from 13 s (147 k-points, light settings) to 30 s (147 k-points, spin-polarised, light settings) on 4 vCPUs (Intel Xeon), summing to 1.7 min.", "r²SCAN+rVV10 relaxation (7 atoms, 200 k-points, 4 steps): 9 s on 16 vCPUs (Intel Xeon).", "r²SCAN+rVV10 single point with band energies (7 atoms, 200 k-points, bands at 112 k-points): 7 s on 16 vCPUs (Intel Xeon).", "r²SCAN+rVV10 single point with density of states (7 atoms, 75 k-points, 600-point k-mesh for the density of states): 40 s on 4 vCPUs (Intel Xeon).", "r²SCAN+rVV10+SOC single point with density of states (7 atoms, 75 k-points, 600-point k-mesh for the density of states): 17 s on 16 vCPUs (Intel Xeon).", "Together these used 19 vCPU-minutes."]}}